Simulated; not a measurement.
{"formula": "CsKCeF6", "space_group": "P-31c", "property": "electric field gradients and quadrupole couplings", "method": {"name": "r²SCAN", "program": "dft", "known_error": "In our tests on 74 crystals, 83 quadrupole couplings of various elements lay typically 10% from the measured ones, and within 25% four times in five, though small ones can be far off."}, "notes": ["The gradients are for atoms at rest. Vzz is the tensor's principal value of largest size. A coupling is the size of eQVzz/h, for the isotope's tabulated quadrupole moment Q (Stone, IAEA, INDC(NDS)-0833, 2021).", "Spin–orbit coupling is left out, which can move the gradients at and beside Ce. In our tests it moved some heavy elements' by next to nothing, and Bi's in Bi₂Se₃ by over half.", "The remaining notes are on the crystal's structure and ground state.", "The gap of a halide in r²SCAN is typically 25 to 35% too narrow, by our tests."], "values": {"sites": {"Cs": {"Vzz_1e21_V_per_m2": 2.1, "asymmetry": 0.0, "isotope": "133Cs", "quadrupole_coupling_size_MHz": 0.174, "highest_NQR_line_MHz": 0.037}, "K": {"Vzz_1e21_V_per_m2": 1.66, "asymmetry": 0.0, "Vzz_axis": "along c", "isotope": "39K", "quadrupole_coupling_size_MHz": 2.42, "highest_NQR_line_MHz": 1.21}, "Ce": {"Vzz_1e21_V_per_m2": 10.1, "asymmetry": 0.0}, "F": {"Vzz_1e21_V_per_m2": 2.24, "asymmetry": 0.05}}}, "structure": {"cell": {"a": 6.671, "c": 11.44}, "sites": [["Cs", "2b", 0, 0, 0], ["K", "2c", "1/3", "2/3", 0.25], ["Ce", "2d", "2/3", "1/3", 0.25], ["F", "12i", 0.053, 0.4011, 0.6475]], "relaxed_in": "r²SCAN", "starting_structure": "a calculated one from the Alexandria database"}, "ground_state": {"method": "r²SCAN", "program": "dft", "energy_above_hull_meV_per_atom": 56, "magnetic_order": "none"}, "run_times": {"this_property": ["r²SCAN single point with electric field gradients (18 atoms, 144 k-points): 82 s on 4 vCPUs (Intel Xeon)."]}}